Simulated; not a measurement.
{"formula": "Pd5AlSn", "space_group": "P4/mmm", "property": "optical response and colour of a metal", "method": {"name": "r²SCAN", "program": "dft", "known_error": "In our tests on 21 metals, its reflectance near 633 nm missed the measured one by 4 percentage points in the median, but by 19 to 28 in copper, TiN and AuAl₂, and in an earlier test by 38 in VN."}, "notes": ["The spectrum is that of independent particles, without local fields or spin–orbit coupling. The free electrons' damping isn't calculated, but taken as 0.1 eV. The transitions between bands are smeared by 0.1 eV, and their lifetimes, which would smooth peaks and dips, are left out.", "A reflectance is a flat surface's at normal incidence, and the colour is that of its mirror reflection in daylight. They and ε are means over polarisations. The film is free-standing and has that mean ε, and the sunlight is AM1.5G. The sphere is far smaller than the wavelength, and a value for a range is a mean over photon energy.", "The lowest plasmon is taken as the first energy at which ε₁ rises through zero with an ε₂ under 2, or under 5 if that zero is sharp."], "values": {"unscreened_plasma_energy_of_free_electrons_eV": 5.18, "least_unscreened_plasma_energy_over_polarisations_eV": 4.94, "polarisation_of_plasmon_and_onset": "along c", "lowest_plasmon_eV": null, "interband_onset_eV": null, "reflectance_percent": {"450 nm": 60, "550 nm": 66, "633 nm": 68, "650 nm": 67}, "permittivity_at_633_nm": {"ε1": -12, "ε2": 27}, "interband_ε2": {"0.5 eV": 21, "0.75 eV": 17, "1 eV": 25, "1.25 eV": 41, "1.5 eV": 35, "2 eV": 25, "3 eV": 9.4, "5 eV": 5.1}, "plasmonic_quality_−ε1/ε2_at_633_nm": 0.43, "colour_CIELAB": {"L*": 85, "a*": -1, "b*": 5, "C*": 5}, "sunlight_absorbed_by_an_opaque_piece_percent": 36, "daylight_through_a_10_nm_film_percent": 20, "width_of_hyperbolic_range_eV": 0.0, "absorption_of_a_small_sphere_in_water_um2_per_um3": {"400 to 700 nm": 17, "700 to 1350 nm": 3.9}, "mean_interband_ε2_from_800_to_2500_nm": 28}, "structure": {"cell": {"a": 3.984, "c": 7.257}, "sites": [["Pd", "1a", 0, 0, 0], ["Pd", "4i", 0, 0.5, 0.2535], ["Al", "1c", 0.5, 0.5, 0], ["Sn", "1b", 0, 0, 0.5]], "relaxed_in": "r²SCAN", "starting_structure": "a guess, made by putting other elements into a known structure and scaling its cell"}, "ground_state": {"method": "r²SCAN", "program": "dft", "energy_above_hull_meV_per_atom": 85, "magnetic_order": "none"}, "notes_on_the_results": {"notes": ["The free electrons' plasma energy is 5.18 eV (4.9 across c and 5.6 along c). The plasmon is given for light polarised along c, where the crystal conducts best. That polarisation's ε₁ first rises through zero at 0.91 eV, but with an ε₂ of 24 that is too damped to count as a plasmon. That polarisation has no plasmon up to 24 eV.", "Up to 8 eV, the mean ε₂ of the transitions between bands has a local peak of 41 at 1.3 eV. For light polarised along c, the ε₂ of the transitions between bands is already over 1 at 0.3 eV, the lowest energy that is looked at, so no onset is given.", "At 633 nm, depending on the polarisation, it reflects 66% across c and 70% along c, a contrast of 4 points.", "The absorption of a small sphere of it in water has no strong, clear peak between 0.5 and 5 eV, but rises to 83 μm² per μm³ by 5 eV. The sphere's plasmon needs ε₁ near −3.5 and a small ε₂.", "From 7.19 eV to 8 eV, the highest that is looked at, ε₁ is negative for one polarisation and positive for another, and that is the widest of several such stretches. But to count as hyperbolic it has to be larger in size than ε₂ in both, and no such range is 0.05 eV wide. Within that stretch it comes nearest at 7.63 eV, where ε is 0.34 + 3.1i across c and −0.37 + 3.3i along c."]}, "run_times": {"this_property": ["r²SCAN single point with independent-particle optics (7 atoms, 512 k-points, 115 bands, k·p interpolation between the k-points): 92 s on 4 vCPUs (AMD EPYC)."]}}